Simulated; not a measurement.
{"formula": "TiRuRh2", "space_group": "P4/mmm", "property": "Bader charges", "method": {"name": "r²SCAN, with Bader's analysis of the density", "program": "our DFT code", "known_error": "In our tests on over 100 crystals, our DFT code's and VASP's mean charges of an element differed by 0.01 e in the median, and by about 0.3 e at most, in perchlorates, where our DFT code's match a calculation with all the electrons."}, "notes": ["A Bader charge is not an oxidation state: in a salt it's usually smaller, and in an alloy it also counts how the atoms share the space.", "Our own script averages the atoms' charges, and gives any maximum of the density on a bond between two like atoms of a non-metal or metalloid to those atoms.", "Electrons between the atoms, as in an electride, count as an atom's unless the density has a maximum there."], "values": {"mean_charges_e": {"Ti": 1.53, "Ru": -0.34, "Rh": -0.59}, "mean_basin_volumes_Å3": {"Ti": 8.8, "Ru": 15.6, "Rh": 15.7}}, "structure": {"cell": {"a": 3.826, "c": 3.813}, "sites": [["Ti", "1a", 0, 0, 0], ["Ru", "1c", 0.5, 0.5, 0], ["Rh", "2e", 0, 0.5, 0.5]], "relaxed_in": "r²SCAN", "starting_structure": "a calculated one from the Alexandria database"}, "ground_state": {"method": "r²SCAN", "program": "our DFT code", "energy_above_hull_meV_per_atom": 80, "magnetic_order": "none"}, "run_times": {"this_property": ["Our DFT code, r²SCAN single point with Bader charges (4 atoms, 3,718 k-points): 20 s on 4 vCPUs (Intel Xeon)."]}}